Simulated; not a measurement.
{"formula": "Sc3Te4", "space_group": "C2/m", "property": "electric field gradients and quadrupole couplings", "method": {"name": "r²SCAN+rVV10", "program": "dft", "known_error": "In our tests on 74 crystals, none a known magnet or with a U, 83 quadrupole couplings lay typically 10% from the measured ones, but small ones can be far off, and in four salts with nearly degenerate d orbitals Fe's Mössbauer splittings were mostly 1.6 to 3 times too large."}, "notes": ["The gradients are for atoms at rest. Vzz is the tensor's principal value of largest size. A coupling is the size of eQVzz/h, for the isotope's tabulated quadrupole moment Q (Stone, IAEA, INDC(NDS)-0833, 2021). A site's number counts its element's sites in the structure's order.", "Spin–orbit coupling is left out, which can move the gradients at and beside Te. In our tests it moved some heavy elements' by next to nothing, and Bi's in Bi₂Se₃ by over half.", "The gradients are those of the magnetic state, whose order, uneven filling of the orbitals or slight distortion can give a site a gradient or an asymmetry that the structure's symmetry forbids. Where it makes a site's atoms differ, the largest is given. An NQR line leaves out the hyperfine field of that order, which would split it."], "caution": "Some of these results are doubtful; see the notes after them.", "structure": {"cell": {"a": 15.221, "b": 4.114, "c": 7.209, "beta": 117.87}, "sites": [["Sc", "2a", 0, 0, 0], ["Sc", "4i", 0.254, 0, 0.2735], ["Te", "4i", 0.1182, 0, 0.4528], ["Te", "4i", 0.3709, 0, 0.0373]], "relaxed_in": "r²SCAN+rVV10", "starting_structure": "a calculated one from the Alexandria database"}, "values": {"sites": {"Sc1": {"Vzz_1e21_V_per_m2": -2.29, "asymmetry": 0.58, "Vzz_axis": "at 51° to its shortest bond (to Te)", "isotope": "45Sc", "quadrupole_coupling_size_MHz": 12.2, "highest_NQR_line_MHz": 2.51}, "Sc2": {"Vzz_1e21_V_per_m2": -1.56, "asymmetry": 0.04, "Vzz_axis": "at 52° to its shortest bond (to Te)", "isotope": "45Sc", "quadrupole_coupling_size_MHz": 8.31, "highest_NQR_line_MHz": 1.78}, "Te1": {"Vzz_1e21_V_per_m2": -4.45, "asymmetry": 0.56}, "Te2": {"Vzz_1e21_V_per_m2": -5.79, "asymmetry": 0.34}}}, "ground_state": {"method": "r²SCAN+rVV10", "program": "dft", "energy_above_hull_meV_per_atom": 5, "magnetic_order": "antiferromagnetic", "kind_of_order_is_decided_in_this_method": false}, "notes_on_the_results": {"notes": ["At Te1 and Te2, a coarser mesh of k-points may change the gradient by up to a quarter, or by 0.04 × 10²¹ V/m² where it is small.", "The remaining notes are on the crystal's structure and ground state.", "The crystal lies 5 meV per atom above another structure of this formula, one built by analogy with a form of Y₃Te₄, in space group Pbam.", "The magnetic order is undecided, since the lowest states are too close to rank with confidence. DFT often gives a metal weak moments that the real one lacks, so this one's may not be real."]}, "run_times": {"this_property": ["r²SCAN+rVV10 single point with electric field gradients, 2 runs (14 atoms, spin-polarised): 43 s (225 k-points) and 99 s (625 k-points) on 16 vCPUs (AMD EPYC)."]}}